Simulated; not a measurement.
{"formula": "CaHfS3", "space_group": "Pnma", "property": "lattice thermal conductivity", "of": {"temperature_K": 300}, "method": {"name": "the phonons' Boltzmann equation with three-phonon, four-phonon and isotope scattering, and wave-like tunnelling between branches, on forces from r²SCAN", "program": "The DFT code, phono3py 4.13 and FourPhonon 1.3, with our own scripts for the force constants", "known_error": "In our test of r²SCAN near 300 K on 44 crystals that are bonded in three dimensions, it lay typically 13% above single crystals' measured values and 50% above polycrystals', and one in ten was off by a factor of 2."}, "notes": ["The crystal is taken as perfectly ordered, and any mixing of its elements on one kind of site, as in a solid solution, would usually lower the conductivity, and greatly if their masses differ widely.", "The conductivity is a mean over directions, for the perfect lattice as it is at 0 K, whether or not that survives to this temperature.", "The force constants were fitted to the forces in 70 randomly displaced supercells, with Born charges found by perturbation theory with r²SCAN.", "The strongest bonds set the cubic forces' share, which says little of a loosely held atom.", "The carriers' medians are weighted by the heat that each mode carries, and that of the free path needn't be the product of the other two. These medians follow whichever modes still carry the heat, so more scattering can raise them.", "Branches are counted from the lowest at each wavevector.", "The phonons' mesh has 315 wavevectors, and a listed mode's share of the heat is that of all its equivalent wavevectors together. The modes nearest Γ also stand for the longer waves that the mesh misses, so their shares, and those of the lowest frequencies, depend on the mesh.", "Tunnelling between branches is in the conductivity, and is left out of the shares of the heat and of the medians.", "The grains' walls are taken to scatter every phonon. The values by axis within one grain have the bulk crystal's tunnelling.", "An element's sites are numbered in the order in which the structure lists them.", "Wavevectors q are in the reciprocal axes of the conventional cell.", "The values leave out spin–orbit coupling.", "The remaining notes are on the crystal's structure and ground state.", "The gap in r²SCAN is typically 20 to 30% too narrow, by our tests."], "structure": {"cell": {"a": 6.999, "b": 9.562, "c": 6.533}, "sites": [["Ca", "4c", 0.0908, 0.25, 0.4681], ["Hf", "4a", 0, 0, 0], ["S", "4c", 0.4672, 0.25, 0.622], ["S", "8d", 0.1911, 0.5616, 0.6841]], "relaxed_in": "r²SCAN", "starting_structure": "a calculated one from the Materials Project"}, "values": {"conductivity_W_per_m_K": 2.4, "conductivity_by_axis_W_per_m_K": {"a": 2.5, "b": 2.5, "c": 2.3}, "isotopically_pure_conductivity_W_per_m_K": 2.4, "conductivity_in_100_nm_grains_W_per_m_K": 1.7, "conductivity_by_axis_within_one_100_nm_grain_W_per_m_K": {"a": 1.8, "b": 1.8, "c": 1.6}, "frequency_below_which_heat_is_carried_in_100_nm_grains_cm-1": {"50%": 52, "90%": 153}, "percent_of_heat_by_the_lowest_three_branches_in_100_nm_grains": 52, "lattice_thermal_diffusivity_mm2_per_s": 1.4, "isochoric_heat_capacity_MJ_per_m3_K": 1.74, "heat_carriers": {"median_free_path_nm": 34, "median_speed_km_per_s": 2.4, "median_lifetime_ps": 11, "percent_of_heat_capacity_that_carries_half_the_heat": 0.55}, "frequency_below_which_heat_is_carried_cm-1": {"50%": 44, "90%": 130}, "percent_of_heat_by_frequency_cm-1": {"0 to 20": 8, "20 to 40": 38, "40 to 60": 26, "60 to 80": 10, "80 to 100": 5, "100 to 120": 2, "120 to 140": 3, "140 to 160": 2, "160 to 180": 2, "over 180": 4}, "percent_of_heat_by_branch": {"1": 26, "2": 19, "3": 18, "4": 11, "5": 4, "6": 3, "7 to 60": 19}, "modes_that_carry_the_most_heat": [{"branch": 3, "at": "q = (1/7, 0, 0)", "equivalent_wavevectors": 2, "frequency_cm-1": 40, "speed_km_per_s": 5.6, "lifetime_ps": 28, "percent_of_heat": 4.9}, {"branch": 3, "at": "q = (0, 1/5, 0)", "equivalent_wavevectors": 2, "frequency_cm-1": 39, "speed_km_per_s": 5.4, "lifetime_ps": 25, "percent_of_heat": 4.2}, {"branch": 3, "at": "q = (0, 0, 1/9)", "equivalent_wavevectors": 2, "frequency_cm-1": 27, "speed_km_per_s": 4.6, "lifetime_ps": 40, "percent_of_heat": 3.6}, {"branch": 1, "at": "q = (0, 0, 1/9)", "equivalent_wavevectors": 2, "frequency_cm-1": 14, "speed_km_per_s": 2.4, "lifetime_ps": 140, "percent_of_heat": 3.3}, {"branch": 4, "at": "q = (0, 1/5, 1/9)", "equivalent_wavevectors": 4, "frequency_cm-1": 44, "speed_km_per_s": 4.7, "lifetime_ps": 16, "percent_of_heat": 3.1}, {"branch": 1, "at": "q = (0, 1/5, 0)", "equivalent_wavevectors": 2, "frequency_cm-1": 17, "speed_km_per_s": 2.3, "lifetime_ps": 97, "percent_of_heat": 2.8}, {"branch": 4, "at": "q = (1/7, 0, 1/9)", "equivalent_wavevectors": 4, "frequency_cm-1": 49, "speed_km_per_s": 5.2, "lifetime_ps": 11, "percent_of_heat": 2.6}, {"branch": 1, "at": "q = (0, 1/5, 1/9)", "equivalent_wavevectors": 4, "frequency_cm-1": 27, "speed_km_per_s": 2.8, "lifetime_ps": 34, "percent_of_heat": 2.4}], "heat_capacity_weighted_anharmonic_linewidth_percent_of_frequency": 2.6, "cubic_forces_at_classical_thermal_displacements_percent_of_harmonic": 18, "four_phonon_percent_of_heat_carrying_phonons_scattering": 11, "tunnelling_percent_of_conductivity": 11}, "ground_state": {"method": "r²SCAN", "program": "dft", "energy_above_hull_meV_per_atom": 30, "magnetic_order": "none"}, "notes_on_the_results": {"notes": ["The conductivity would be 11% higher without four-phonon scattering, and unchanged in the relaxation-time approximation.", "Our own correction for the longest sound waves, which phono3py's mesh samples poorly, gives 16% of the conductivity.", "Tunnelling isn't calculated again for the mean values without four-phonon scattering, with one isotope of each element and in grains, but is held at 0.27 W/(m K).", "By the fitted force constants, the lowest optical mode at Γ is 39 cm⁻¹, with 72% of its kinetic energy on Hf and 19% on S (17% on S2); and the lowest mode of the waves that double the cell, at q = (0, 1/2, 0), is 36 cm⁻¹, moving the atoms mostly along c, with 67% of its kinetic energy on Hf and 23% on S (18% on S2). Under 40 cm⁻¹ the fit can be off by tens of cm⁻¹, and can hide a weak instability.", "A separate calculation of its harmonic spectrum, by frozen waves, found no imaginary mode at its own wavevectors."]}, "run_times": {"this_property": ["Drawing of randomly displaced supercells: 2 s on 4 vCPUs (AMD EPYC).", "r²SCAN single point, 74 runs: from 13 s (60 atoms, 6 k-points) to 1.9 min (100 atoms, 12 k-points) on 16 vCPUs, summing to 37 min.", "r²SCAN DFPT permittivity and Born charges with their ground state (20 atoms, 36 k-points, further k-points of its own for the field's response): 1.8 min on 16 vCPUs (AMD EPYC).", "phono3py and FourPhonon, phonon Boltzmann transport with three-phonon scattering and randomly sampled four-phonon processes, after a fit of force constants to given forces (20 atoms, 315 three-phonon q-points): 15 min on 16 vCPUs (AMD EPYC).", "Together these used 14 vCPU-hours."]}}